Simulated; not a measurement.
{"step": "MoO2Cl2* → MoO2Cl* + Cl*", "covered_by": "CH3*, 8 in the cell, or 7.1 a nm²", "face": "Mo(110)", "about": "Part of a network of reactions for the thermal atomic layer deposition of Mo on itself. The slab was cut from the crystal at rev-vdW-DF2's lattice (a = 3.149 Å), and is 6.7 Å thick, with its lowest 50% of atoms held. In rev-vdW-DF2's tests of this slab with Cl, CO and an adatom, a finer k-mesh than the energies' moved an energy of adsorption by up to 0.03 eV (1.5%), a wider cell (where the site was the same) by 0.02 eV (0.8%), and more held layers by 0.02 eV (0.9%), where the percentages are of those energies' mean size. ", "method": "Plane-wave PAW DFT in our DFT code. rev-vdW-DF2 made the structures and vibrations, from starts that learned potentials proposed, and r²SCAN+rVV10, optB88-vdW and RPBE are single points on those structures. optB88-vdW is close kin to rev-vdW-DF2, so their agreement shows little. RPBE has no dispersion, so it binds large fragments too weakly, to the slab and to each other. A star marks what is adsorbed. Energies are electronic, with no zero-point energy unless they say so. PET-MAD ran with D3 dispersion. The slab is Mo64, with its lowest 32 atoms held, in a cell of 1.12 nm² by 25 Å, with a dipole correction. Its k-mesh is 2×2 shifted for structures and 3×3 for energies, which are extrapolated from a Gaussian smearing of 0.2 eV. Each energy had a search for lower electronic states. rev-vdW-DF2's also tested for a magnet, and the other methods have spin only where it found one. In a bond or a structure the slab's atoms are marked (s) and the layer's (l), and z is from the slab's highest atom under the layer alone. Atoms count as bonded within 1.22 times the sum of their covalent radii plus 0.1 Å, and hollows of different stacking aren't told apart. Wavenumbers are with the slab held still, so by the reduced mass the stretch of a bond to one of its atoms is too low, by up to about half where that atom is much the lighter. The layer is held still too, so the stretch of a heavy atom's bond to one of its light atoms can be several times too low. The layer's copies are spectators, and whatever the equation names is added to them. Every structure has that same count, which stay whole on the slab but are arranged anew, and its energy is taken against the layer alone, as its own search arranged it, which needn't be the lowest way. What is added can squeeze the spectators into the rest of a small cell, which can cost more than on a wide face at this coverage. Only a metal atom that is added, bare or in a complex, may bond to spectators, and not if one of its ligands is their like. Any other bond to one counts as another species, and so as another step. Whether such a layer would form, or last at a process's temperature, isn't tested here. Each reactant and product is at its lowest found, in a cell of its own with the whole layer. But MoO2Cl2* was sought by landing the free molecule, so a lower form may lie behind a barrier. A path may pass through such a form, and the values still count from the given one.", "the_layer_alone_in_rev-vdW-DF2": {"copies_by_their_bonds": {"C to 2 Mo; H to 1 Mo": 3, "C to 3 Mo": 3, "C to 2 Mo": 2}}, "search": "The learned potential PET-MAD began 18 scans and 40 guesses with the bonds half made, tried tops in 96 further arrangements of the spectators, and refined the lowest. DFT tried 3 of its lowest paths, and a lower one may exist. Moves between sites, of the spectators too, are taken to be faster than the step.", "known_errors": ["Against 15 barriers of small molecules on Ru, Rh, Ir and NiAl, derived from measurements (three are those of functionals that match molecular beams, one of them RPBE), the mean absolute error was 0.41 eV (46% of the mean size) in rev-vdW-DF2, 0.50 (55%) in r²SCAN+rVV10, 0.35 (39%) in optB88-vdW and 0.16 (18%) in RPBE. On average rev-vdW-DF2 put the 7 from the gas 0.56 eV (77%) too low, the 5 splittings on the surface 0.29 eV (31%) too low and the 3 recombinations 0.28 eV (22%) too high. In rev-vdW-DF2, 29 differences between them of over 0.2 eV (0.87 on average) were 58% off, and 86% had the right sign. So rev-vdW-DF2 missed our pass mark (0.2 eV and 25%, with differences under 50% off and 85% right in sign). RPBE met it. Trends between faces are barely tested. No measured case had a halogen, a precursor or a large ligand, or was on Mo or a silicide.", "In all 26 whole reactions that were checked against tabulated enthalpies (of metal halides, carbonyls and RuO₄), all four methods put the way from the gaseous precursor to the film too far uphill, by a mean 1.6 to 1.9 eV a molecule (47% to 57% of the mean size). Their spread doesn't show this error, and how it's shared among the steps is unknown.", "That check is of clean faces. Among spectators only two values were checked, water's binding among O on Ru and CO's barrier to burning among O on Rh (with 0.44 of a layer, against the measured 0.5), and the mean absolute error was 0.18 eV (20% of the mean size) in rev-vdW-DF2, 0.33 (37%) in r²SCAN+rVV10, 0.18 (21%) in optB88-vdW and 0.27 (30%) in RPBE. These are too few for a pass.", "A lower arrangement may exist. A fragment that is no step's reactant has seldom had such a start.", "Of 161 random states and tops on covered faces, a search twice as long from another seed found one lower by over 0.1 eV for 29 (18%), by 1.12 eV at most, and only a higher one for 25. It found one for 1 of the 2 that had none.", "In 14 random cases with no spin in the narrower cells, VASP's r²SCAN+rVV10 gave the saddles' heights over their two ends within 0.008 eV of this program's on average (1.0% of their mean size), and 0.04 eV at worst."], "outcome": "The top is a saddle that was converged on DFT's forces, with a negative curvature along its mode. DFT relaxations from its two sides gave the structures before and after it. Those could stop at 0.05 eV/Å, so either may be a shelf and no true minimum.", "top_above_the_reactants_eV": {"covered": {"rev-vdW-DF2": 0.26, "r²SCAN+rVV10": 0.19, "optB88-vdW": 0.31}}, "top_above_the_free_molecule_eV": {"covered": {"rev-vdW-DF2": -2.54, "r²SCAN+rVV10": -3.17, "optB88-vdW": -2.46, "RPBE": 0.0, "range": "3.17 eV, 155% of their mean size (0.71 eV without RPBE)", "signs": "too near zero to tell"}, "clean": {"rev-vdW-DF2": -4.68, "r²SCAN+rVV10": -5.19, "optB88-vdW": -4.69, "RPBE": -2.68}}, "entrance": "PET-MAD pressed the molecule through the layer onto the slab and lifted it off in several ways, and DFT relaxed only the highest point of the lowest one or two, with the height of its centre held and springs that keep its bonds from stretching far, which can raise it. A point whose layer then moved by over 0.8 Å is passed over, so the easiest way in may be lower. It lay 4.9 Å from the slab, and at -0.43 eV against the free molecule in rev-vdW-DF2. So no clear barrier over the gas was seen, but the potential may hide one further in.", "rates": {"about": "By transition-state theory, at kT/h over the highest in free energy of the top and the two sides, with no tunnelling, diffusion or count of equivalent paths. Where two fragments meet, a constant is per site, and is to be multiplied by both coverages. The adsorbate's atoms vibrate harmonically on a rigid slab, with imaginary modes and those under 50 cm⁻¹ raised to that, which understates the entropy of what is loosely bound. They leave out the layer's own vibrations and the entropy of its arrangements. The products apart have no energy here, so no rise to them is counted.", "°C": [200, 300, 400], "forward": {"rev-vdW-DF2_zero_point_change_to_the_top_eV": -0.01, "rev-vdW-DF2_prefactor_over_the_top_at_300_°C_per_s": "5.3e+12", "log10_rate_constant_per_s": {"rev-vdW-DF2": [10.1, 10.5, 10.9], "r²SCAN+rVV10": [10.8, 11.1, 11.4], "optB88-vdW": [9.6, 10.1, 10.5], "RPBE": [11.6, 11.8, 11.9], "range": [2.0, 1.7, 1.4], "range_without_RPBE": [1.2, 1.0, 0.9]}}, "from_the_gas": {"about": "Of an ideal gas that is trapped at every collision, and then either leaves or takes this step, on 15 sites a nm². It assumes a free way to where the path begins, which may be a ready hole in the layer, so the real chance may be orders of magnitude lower.", "collisions_per_site_and_s_at_10_Pa": [5700.0, 5200.0, 4800.0], "log10_chance_per_collision_if_the_way_in_is_free": {"rev-vdW-DF2": [0.0, 0.0, 0.0], "r²SCAN+rVV10": [0.0, 0.0, 0.0], "optB88-vdW": [0.0, 0.0, 0.0], "RPBE": [-6.7, -6.5, -6.4], "range": [6.7, 6.5, 6.4], "range_without_RPBE": [0.0, 0.0, 0.0]}}}, "in_rev-vdW-DF2": {"apart": {"MoO2Cl2*": "Mo to 4 Mo; Cl to 1 Mo; O to 3 Mo (×2)"}, "along_the_path": {"before": {"eV_against_the_top_on_the_structures_mesh": -0.09, "parting_Mo1–Cl2_Å": 2.59, "bonded": "Mo to 4 Mo; Cl to 1 Mo; O to 3 Mo (×2); Mo to a spectator's C"}, "top": {"eV_against_the_top_on_the_structures_mesh": 0.0, "parting_Mo1–Cl2_Å": 3.05, "bonded": "Mo to 4 Mo; Cl to 1 Mo; O to 3 Mo (×2); Mo to a spectator's C"}, "after": {"eV_against_the_top_on_the_structures_mesh": -0.21, "parting_Mo1–Cl2_Å": 3.74, "bonded": "Mo to 4 Mo; Cl to 2 Mo; O to 3 Mo (×2); Mo to a spectator's C"}}, "at_the_top": {"bonds_to_the_slab_Å": {"Mo1–Mo(s)": [2.57, 2.68, 2.94, 3.03], "Cl2–Mo(s)": [2.52], "O4–Mo(s)": [2.04, 2.12, 2.18], "O5–Mo(s)": [2.1, 2.16, 2.23]}, "own_bonds_Å": {"Mo1–Cl3": 2.36, "Mo1–O4": 2.01, "Mo1–O5": 2.04}, "bader_charge_e": -2.0, "bader_charges_e": {"Mo1": 1.35, "Cl2": -0.6, "Cl3": -0.57, "O4": -1.08, "O5": -1.09}, "work_function_eV": {"the_layer_alone": 3.7, "with_it": 4.65}, "wavenumbers_cm-1": "65i 50 88 153 160 170 214 234 328 339 380 397 463 491 562", "to_the_nearest_spectators_Å": ["Mo1–C(l) 2.14", "O5–H(l) 2.42", "Cl2–H(l) 2.56"], "structure_Å": "Mo1 0.00 0.00 1.94; Cl2 2.77 -1.19 2.39; Cl3 -0.80 0.04 4.16; O4 0.39 -1.82 1.18; O5 -1.92 -0.15 1.25; Mo(s) 1.97 -1.02 0.01; Mo(s) 1.04 1.54 0.01; Mo(s) -0.79 -1.02 -0.28; Mo(s) -1.69 1.62 0.03; Mo(s) 0.10 -3.65 0.05; Mo(s) -3.45 -1.00 -0.13; C(l) 1.16 1.73 2.43; H(l) -3.89 -1.39 1.92; H(l) 5.14 -0.30 1.98"}}, "doubts": ["Some of these results are doubtful; see the notes after them."], "notes_on_the_results": {"doubts": ["On PET-MAD 51 of 64 starts of MoO2Cl2* on the clean face broke up, so it may split as it lands. Its state is only the lowest that stayed whole."]}, "run_times": ["a search for a fragment's layers with the learned potential PET-MAD (128 atoms): 2,259 s on 16 vCPUs (AMD EPYC).", "anneals by molecular dynamics, and relaxations with a learned potential, and not DFT (96 atoms): 105 s on one shared H100.", "relaxations with a learned potential, and not DFT (96 atoms): 1 s on one shared H100.", "rev-vdW-DF2 relaxation of a slab in our DFT code, 5 runs (96 atoms): 73 to 453 s each on 16 vCPUs (AMD EPYC, Intel Xeon).", "rev-vdW-DF2 single point on a slab in our DFT code, with a search for lower electronic states, 3 runs (96 to 101 atoms): 22 to 373 s each on 16 vCPUs (AMD EPYC).", "a search for a fragment's poses with the learned potential PET-MAD (69 atoms): 303 s on 16 vCPUs (AMD EPYC).", "a search for a step's saddles with the learned potential PET-MAD, 3 runs (69 to 101 atoms): 402 to 2,623 s each on 16 vCPUs (AMD EPYC, Intel Xeon).", "a search for a fragment's poses among spectators with the learned potential PET-MAD (101 atoms): 1,199 s on 16 vCPUs (AMD EPYC).", "rev-vdW-DF2 search for a saddle and its ends in our DFT code, with the learned potential PET-MAD choosing the steps (101 atoms): 2,117 s on 16 vCPUs (Intel Xeon).", "r²SCAN+rVV10 single point on a slab in our DFT code, with a search for lower electronic states, 2 runs (96 to 101 atoms): 133 to 173 s each on 16 vCPUs (AMD EPYC).", "optB88-vdW single point on a slab in our DFT code, with a search for lower electronic states, 2 runs (96 to 101 atoms): 44 to 147 s each on 16 vCPUs (AMD EPYC, Intel Xeon).", "RPBE single point on a slab in our DFT code, with a search for lower electronic states, 2 runs (96 to 101 atoms): 36 to 77 s each on 16 vCPUs (AMD EPYC).", "rev-vdW-DF2 force constants of an adsorbate by finite differences in our DFT code (101 atoms): 844 s on 16 vCPUs (AMD EPYC)."]}